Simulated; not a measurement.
{"formula": "Cu3Au", "space_group": "Pm-3m", "property": "relaxed structure and ground state", "method": {"name": "OFR2", "program": "VASP 6.6.1", "in_general": "The crystal is relaxed with density functional theory in VASP, a plane-wave PAW code, using OFR2, a meta-GGA functional that takes the density's Laplacian in place of the orbitals' kinetic energy, with spin. DFT starts from a learned potential's guess (PET-MAD or PET-OMat) where that lies near the starting structure, and from the starting structure too where the guess goes far. A few collinear magnetic orders are tried wherever a moment survives, and the relaxation keeps the starting symmetry unless such an order lowers it. All this is at 0 K, for perfectly ordered crystals, without zero-point energy, spin–orbit coupling, a Hubbard U or long-range dispersion forces. VASP gives the energies, forces and stresses, and our own optimiser moves the atoms and the cell, with the stress corrected for the finite cutoff. In our tests 14 of 17 magnets with up to four atoms gave a result, for 4 to 38 core-hours each, and most larger ones hadn't after three hours on 16 CPUs. Its stress missed its energy's slope by enough to move the volumes of elemental H, Mn and Fe by 4 to 5%, and its forces on Zr were noisy by up to 0.08 eV/Å. Two elements that it doesn't take here converged in it to energies that seem too low by over 0.1 eV per atom, and a compound could do the same.", "caveats": ["In our tests this functional took one or more elements, which it isn't run on, to energies that seem too low by over 0.1 eV per atom. A compound could do the same."]}, "values": {"volume_Å3_per_atom": 12.81, "density_g_per_cm3": 12.56, "formation_energy_eV_per_atom": -0.04, "band_gap_eV": 0.0, "magnetic_order": "none"}, "structure": {"cell": {"a": 3.715}, "sites": [["Cu", "3c", 0, 0.5, 0.5], ["Au", "1a", 0, 0, 0]], "relaxed_in": "OFR2", "starting_structure": "a measured one from the Crystallography Open Database", "before_relaxation": {"space_group": "Pm-3m", "cell": {"a": 3.74}, "sites": [["Cu", "3c", 0, 0.5, 0.5], ["Au", "1a", 0, 0, 0]]}}, "measured": ["Measured at an unlisted temperature: a = 3.740 Å (Crystal Structures, page 89, 1973; COD 9013496). The relaxed volume is 2.0% smaller."], "notes_on_the_results": {"notes": ["Relaxed Cu₃Au: space group Pm-3m, 4 atoms in the primitive cell, 12.81 Å³ per atom, 12.56 g/cm³", "Neighbours: Cu has 8 Cu at 2.63 Å and 4 Au at 2.63 Å [cuboctahedron]. Au has 12 Cu at 2.63 Å [cuboctahedron]. The shortest Au–Au distance is 3.71 Å.", "Formation energy: −0.040 eV per atom, from fcc Cu (space group Fm-3m) and fcc Au (space group Fm-3m).", "Magnetism: no moments. No lower state came from starting with parallel spins.", "Band gap (OFR2): none, so it is a metal. The density of states at the Fermi level, averaged over about 0.1 eV, is 0.27 per eV per atom."]}, "run_times": {"this_calculation": ["VASP, OFR2 single point, 3 runs (4 atoms, light settings): from 49 s (5×5×5 k-mesh, spin-polarised) to 73 s (500 k-points, spin-polarised) on 4 vCPUs (AMD EPYC), summing to 2.9 min.", "The learned potential PET-OMat, finite-difference Hessian to precondition DFT's relaxation, 2 runs (4 atoms): 10 to 13 s each on 4 vCPUs.", "VASP, OFR2 relaxation (4 atoms, 500 k-points, 3 steps): 2.3 min on 4 vCPUs (AMD EPYC).", "VASP, OFR2 relaxation (4 atoms, 2,000 k-points, 3 steps): 1.9 min on 16 vCPUs (AMD EPYC).", "VASP, OFR2 single point with band energies (4 atoms, 864 k-points, bands at 85 k-points): 53 s on 4 vCPUs (Intel Xeon).", "Together these used 56 vCPU-minutes."]}}